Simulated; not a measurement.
{"formula": "Ga3I2Br", "space_group": "Cmcm", "property": "electric field gradients and quadrupole couplings", "method": {"name": "r²SCAN+rVV10", "program": "dft", "known_error": "In our tests on 74 crystals, 83 quadrupole couplings of various elements lay typically 10% from the measured ones, and within 25% four times in five, though small ones can be far off."}, "notes": ["The gradients are for atoms at rest. Vzz is the tensor's principal value of largest size. A coupling is the size of eQVzz/h, for the isotope's tabulated quadrupole moment Q (Stone, IAEA, INDC(NDS)-0833, 2021). A site's number counts its element's sites in the structure's order.", "Spin–orbit coupling is left out, which can move the gradients at and beside I. In our tests it moved some heavy elements' by next to nothing, and Bi's in Bi₂Se₃ by over half."], "caution": "Some of these results are doubtful; see the notes after them.", "structure": {"cell": {"a": 12.241, "b": 13.423, "c": 4.575}, "sites": [["Ga", "4c", 0, 0.0722, 0.25], ["Ga", "8g", 0.1481, 0.4681, 0.25], ["I", "8g", 0.1697, 0.8538, 0.25], ["Br", "4c", 0, 0.3314, 0.25]], "relaxed_in": "r²SCAN+rVV10", "starting_structure": "a calculated one from the Alexandria database"}, "values": {"sites": {"Ga1": {"Vzz_1e21_V_per_m2": -2.89, "asymmetry": 0.87, "isotope": "69Ga", "quadrupole_coupling_size_MHz": 11.9, "highest_NQR_line_MHz": 6.69}, "Ga2": {"Vzz_1e21_V_per_m2": -19.3, "asymmetry": 0.3, "isotope": "69Ga", "quadrupole_coupling_size_MHz": 79.8, "highest_NQR_line_MHz": 40.5}, "I": {"Vzz_1e21_V_per_m2": 29.3, "asymmetry": 0.03, "isotope": "127I", "quadrupole_coupling_size_MHz": 487, "highest_NQR_line_MHz": 146}, "Br": {"Vzz_1e21_V_per_m2": -28.0, "asymmetry": 0.02, "Vzz_axis": "along c", "isotope": "79Br", "quadrupole_coupling_size_MHz": 209, "highest_NQR_line_MHz": 104}}}, "ground_state": {"method": "r²SCAN+rVV10", "program": "dft", "energy_above_hull_meV_per_atom": 40, "magnetic_order": "none"}, "notes_on_the_results": {"notes": ["By Löwdin's projections, Br's p orbital along the axis of Vzz holds 1.93 electrons, and the two across it 1.66 each on average. These counts move charge from anions to cations, so they compare only between sites with like neighbours, and to about 0.03 electron. In our tests such counts followed large changes of a gradient, but not always those of about 10%.", "Where the asymmetry is near 1, Vzz's sign and axis say little.", "The remaining notes are on the crystal's structure and ground state.", "At its size, the gap in r²SCAN+rVV10 is typically 20 to 40% too narrow, by our tests, and can be under half the real one."]}, "run_times": {"this_property": ["r²SCAN+rVV10 single point with electric field gradients (12 atoms, 96 k-points): 44 s on 4 vCPUs (Intel Xeon).", "r²SCAN+rVV10 single point (12 atoms, 96 k-points): 88 s on 4 vCPUs (Intel Xeon).", "Together these used 8.8 vCPU-minutes."]}}